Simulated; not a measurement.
{"title": "On amorphous HfF₄, BBr₃ hands one Br to one Hf atom, and leaves with one of the surface's halogen atoms", "sort": "barrier of a ligand exchange", "process": "A model of a step in thermal atomic layer etching. Materials and reagents are varied systematically, so this pair needn't be a known or workable etch.", "equation": "F* + BBr₃ → Br* + BFBr₂", "notation": "A star marks what is bound to the surface. Each gas is the one written molecule, though some would condense or form dimers, as those of Al and Ga do strongly.", "surface": "amorphous HfF₄. The reacting atom is one of the top Hf atoms, chosen for its low coordination. It starts with 6 F as neighbours, of which 2 F are terminal. Only paths that hand the ligand to that atom were searched.", "series": [{"series": "On fluorides and fluorinated surfaces, BBr₃ hands one Br to a metal atom, and leaves with one of the surface's halogen atoms", "what_changes": "the surface", "here": "amorphous HfF₄"}, {"series": "On surfaces of HfF₄, BBr₃ hands one Br to a metal atom, and leaves with one of the surface's halogen atoms", "what_changes": "the face or the site", "here": "amorphous HfF₄"}, {"series": "On amorphous HfF₄, a reagent hands one Br to one Hf atom, and leaves with one of the surface's halogen atoms", "what_changes": "the reagent", "here": "BBr₃"}, {"series": "On amorphous HfF₄, BL₃ hands one L to one Hf atom, and leaves with one of the surface's halogen atoms", "what_changes": "the ligand L", "here": "Br"}], "method": {"slab": "The slab is the lowest of 16 melts that were quenched within about 25 ps by the learned potential PET-MAD with D3(BJ). Both its sides were relaxed in r²SCAN+rVV10 before its lowest atoms were held. For this record DFT relaxed all but the 41 held atoms of the slab's 105 (Hf₂₁F₈₄), in a periodic cell of 11.80 by 11.80 Å at 90° (1.39 nm²) that is 27.5 Å high.", "dft": "Plane-wave PAW DFT, with a cutoff of 570 eV (around which the plane waves fade out), the Γ point alone, Gaussian smearing of 0.02 eV and a dipole correction. Each gas is one molecule in a box, at the same cutoff. Structures were converged on r²SCAN+rVV10's own forces, to 0.03 eV/Å unless a doubt says otherwise, by our optimiser, in which a learned potential only chooses the next point. Each energy is then a single point with a search for lower electronic states, magnetic ones included. The values in HSE06-D3(BJ), rev-vdW-DF2, RPBE and ωB97M-V are such single points on r²SCAN+rVV10's structures, and not those methods' own minima or saddles. RPBE has no dispersion term, so can put a state that dispersion binds, as it does a large adsorbed molecule, far too high.", "search": "Paths were searched with the potential PET-MAD (PET-MAD-S 1.6, learned from r²SCAN without spin), with D3(BJ) added. From 42 choices of reacting atoms it relaxed 216 poses with the bonds half made, tried to climb from 34 of them to saddles, and drove the bonds from 20 other starts, and found 42 paths, repeats included. The choices were of these sorts: B goes to a terminal F of the same Hf atom; B goes to a bridging F of the same Hf atom; B goes to a bridging F that isn't bonded to that Hf atom; B goes to a terminal F that isn't bonded to that Hf atom. 5 of the lowest paths were then tried in DFT. Each saddle has a negative curvature in DFT, and was followed down on both sides. A lower path, or another reaction altogether, may exist. Any barrier between the gas and the path's start wasn't searched for in DFT. Where a path's products lie above its saddle, it was ranked mostly by their energy in the potential. The chosen path began with the reagent's centre already on the anion, so DFT also sought the way there, by drawing that bond apart. The given path starts with the steps that it found. The potential also searched for deeper bound states, from about 30 starts in which the ligand had already passed.", "zero_point_terms": "They are harmonic, from the vibrations of 11 atoms at and around the reacting bonds, with all the others held.", "warnings": "The optimiser's points go through the program's interface for dynamics, which can warn of a trajectory's energy whenever the search jumps to an unrelated structure. A real change of electronic state at a given structure shows against its single point, and is then listed as a doubt."}, "known_errors": ["This sort missed our check against the temperatures at which chlorosilanes begin to exchange Cl for F on fluoride powders, which tests only an order. Over 14 cases, the path's highest point over the free reagent in r²SCAN+rVV10 put 16 of 22 like pairs (73%) in the measured order, where the mark was 75% and chance gives 50%. No other reagent or sort of surface was tested. Si(CH₃)₄, which doesn't react, lay above SiCl₄ on 5 of the 5 fluorides that have both values, where the mark was 5 of 6. No single step's measured barrier was found.", "A search with twice the effort and another seed led DFT to a highest saddle or a product over 0.1 eV lower in 8 of 28 repeated cases (by up to 1.19 eV), and to another sort of outcome in 3. On bare oxides alone, it found a lower one in 4 of 7. A finer k-mesh changed 14 cases' energies by 0.003 eV on average (0.4% of their mean size), and by at most 0.01.", "Molecules and crystals passed our check of the changes between like cases, against measured or tabulated enthalpies, which include the vibrations that these energies lack. r²SCAN+rVV10's mean errors, with their shares of the enthalpies' mean size, were 0.17 eV (5%) for 19 sublimations of halides, 0.10 eV (9%) for 13 gaseous dimers and adducts, 0.31 eV (33%) for 9 gas reactions that each exchange two to four F for Cl (half of it from InF₃ alone) and 0.33 eV (35%) for 4 reactions that form gaseous acetylacetonates. In the first two groups its values mostly lie above the enthalpies. On r²SCAN+rVV10's structures the four shares were 4, 8, 50 and 52% in HSE06-D3(BJ); 11, 10, 39 and 46% in rev-vdW-DF2; 43, 42, 41 and 53% in RPBE; 4, 5, 35 and 24% in ωB97M-V.", "Energies are electronic ones, extrapolated to no smearing, with no zero-point, thermal or entropy terms and no spin–orbit coupling. They hold for this slab and coverage, and the slab's size wasn't varied for this case."], "doubts": ["An amorphous surface has many unlike sites, and this is one site of one small model.", "Some of these results are doubtful; see the notes after them."], "reacting_bonds": {"site_and_mechanism": "B goes to a terminal F of the same Hf atom", "bonds_to_form": ["Br109–Hf101", "B106–F58"], "bonds_to_break": ["B106–Br109"], "bonds_free_to_break_or_stay": ["F58–Hf101"]}, "outcome": "Two saddles were found on the path. This path's largest rise is from the path's end to the products apart. Off this path, a larger rise is the leaving molecule's desorption (with any later settling of the surface), after the exchange, from the most strongly bound state that a separate search found.", "values": [{"quantity": "barrier", "definition": "The energy of saddle 1 less that of the path's start. It's the path's largest rise from a minimum to a later saddle.", "eV": {"r²SCAN+rVV10": 0.04, "HSE06-D3(BJ)": 0.03, "rev-vdW-DF2": 0.04, "RPBE": 0.05, "ωB97M-V": 0.02}, "agreement": "The slab's 4 methods with dispersion span 0.02 eV.", "zero_point_term_to_add_eV": {"r²SCAN+rVV10": -0.01}}, {"quantity": "saddle's energy from the gas", "definition": "The energy of saddle 1 less that of the reactants apart. It's negative where the saddle lies below the gas's level.", "eV": {"r²SCAN+rVV10": -0.39, "HSE06-D3(BJ)": -0.37, "rev-vdW-DF2": -0.21, "RPBE": 0.63, "ωB97M-V": -0.37}, "agreement": "The slab's 4 methods with dispersion agree on the sign, and span 0.18 eV, or 46% of r²SCAN+rVV10's value. RPBE, without dispersion, has the opposite sign to r²SCAN+rVV10.", "zero_point_term_to_add_eV": {"r²SCAN+rVV10": 0.0}}, {"quantity": "reverse barrier", "definition": "The energy of saddle 1 less that of the path's end. It's the largest such rise on the way back from the path's end.", "eV": {"r²SCAN+rVV10": 0.38, "HSE06-D3(BJ)": 0.39, "rev-vdW-DF2": 0.3, "RPBE": 0.3, "ωB97M-V": 0.42}, "agreement": "The slab's 4 methods with dispersion span 0.12 eV, or 32% of r²SCAN+rVV10's value.", "zero_point_term_to_add_eV": {"r²SCAN+rVV10": -0.04}}, {"quantity": "largest rise", "definition": "Each method's own largest rise from one state to a later one, between the reactants and the products, among the path's states that it calculated. In r²SCAN+rVV10 it's from the path's end to the products apart.", "eV": {"r²SCAN+rVV10": 0.3, "HSE06-D3(BJ)": 0.22, "rev-vdW-DF2": 0.07, "RPBE": 0.63, "ωB97M-V": 0.3}, "agreement": "The slab's 4 methods with dispersion span 0.23 eV, or 77% of r²SCAN+rVV10's value.", "zero_point_term_to_add_eV": {"r²SCAN+rVV10": -0.02}}, {"quantity": "adsorption energy", "definition": "The energy of intermediate 2 less that of the reactants apart. It's negative where the gas binds. That state is a chemically bound adduct, with B106–F58 formed. Only places near the reacting sites were searched.", "eV": {"r²SCAN+rVV10": -0.72, "HSE06-D3(BJ)": -0.69, "rev-vdW-DF2": -0.45, "RPBE": 0.57, "ωB97M-V": -0.69}, "agreement": "The slab's 4 methods with dispersion agree on the sign, and span 0.27 eV, or 38% of r²SCAN+rVV10's value. RPBE, without dispersion, has the opposite sign to r²SCAN+rVV10.", "zero_point_term_to_add_eV": {"r²SCAN+rVV10": 0.04}}, {"quantity": "reaction energy", "definition": "The energy of the products apart less that of the reactants apart. It's negative where the step releases energy. The surface after was relaxed from this path's end, and may not be in its lowest form.", "eV": {"r²SCAN+rVV10": -0.47, "HSE06-D3(BJ)": -0.54, "rev-vdW-DF2": -0.44, "RPBE": -0.4, "ωB97M-V": -0.49}, "agreement": "The slab's 4 methods with dispersion agree on the sign, and span 0.10 eV, or 21% of r²SCAN+rVV10's value. RPBE, without dispersion, has the same sign as r²SCAN+rVV10.", "zero_point_term_to_add_eV": {"r²SCAN+rVV10": 0.02}}, {"quantity": "reaction energy before anything leaves", "definition": "The energy of the path's end less that of the reactants apart.", "eV": {"r²SCAN+rVV10": -0.77, "HSE06-D3(BJ)": -0.76, "rev-vdW-DF2": -0.51, "RPBE": 0.34, "ωB97M-V": -0.79}, "agreement": "The slab's 4 methods with dispersion agree on the sign, and span 0.28 eV, or 36% of r²SCAN+rVV10's value. RPBE, without dispersion, has the opposite sign to r²SCAN+rVV10.", "zero_point_term_to_add_eV": {"r²SCAN+rVV10": 0.04}}, {"quantity": "desorption energy of what leaves", "definition": "The energy of the products apart less that of the path's end. It includes the surface's relaxation afterwards, and no barrier to it was searched for.", "eV": {"r²SCAN+rVV10": 0.3, "HSE06-D3(BJ)": 0.22, "rev-vdW-DF2": 0.07, "RPBE": -0.73, "ωB97M-V": 0.3}, "agreement": "The slab's 4 methods with dispersion agree on the sign, and span 0.23 eV, or 77% of r²SCAN+rVV10's value. RPBE, without dispersion, has the opposite sign to r²SCAN+rVV10.", "zero_point_term_to_add_eV": {"r²SCAN+rVV10": -0.02}}, {"quantity": "reaction energy once the surface has settled", "definition": "The same equation's energy, with the surface after in the lowest form that a separate search found for the ligand on that atom. It was relaxed by DFT, at a cutoff of 570 eV throughout, and no path to it was calculated. This record's doubts don't cover that form. r²SCAN+rVV10 chose that product, and in RPBE the path's own is lower.", "eV": {"r²SCAN+rVV10": -0.52, "rev-vdW-DF2": -0.42, "RPBE": -0.24, "HSE06-D3(BJ)": -0.54, "ωB97M-V": -0.54}, "agreement": "The slab's 4 methods with dispersion agree on the sign, and span 0.12 eV, or 23% of r²SCAN+rVV10's value. RPBE, without dispersion, has the same sign as r²SCAN+rVV10."}, {"quantity": "energy of the deepest bound state that a separate search found", "definition": "From the reactants apart. The potential proposed it, and DFT relaxed it. The way into it wasn't calculated. In it the exchange is done, and the molecule that is to leave is still adsorbed. It has the bonds F58–B106 1.33, Hf101–Br109 2.47, B106–Br107 1.89 and B106–Br108 1.89 Å.", "eV": {"r²SCAN+rVV10": -0.99, "HSE06-D3(BJ)": -1.01, "rev-vdW-DF2": -0.76, "RPBE": -0.04, "ωB97M-V": -1.02}, "agreement": "The slab's 4 methods with dispersion agree on the sign, and span 0.26 eV, or 26% of r²SCAN+rVV10's value. RPBE, without dispersion, has the same sign as r²SCAN+rVV10."}, {"quantity": "rise from that state", "definition": "The energy of the leaving gas and the surface after the step, less that state's. It is the leaving molecule's desorption (with any later settling of the surface), after the exchange, from the most strongly bound state that a separate search found. It matters only if the molecule reaches that state. The other values count from the path's own states.", "eV": {"r²SCAN+rVV10": 0.52, "HSE06-D3(BJ)": 0.47, "rev-vdW-DF2": 0.32, "RPBE": -0.36, "ωB97M-V": 0.53}, "agreement": "The slab's 4 methods with dispersion span 0.21 eV, or 40% of r²SCAN+rVV10's value. RPBE, without dispersion, has the opposite sign to r²SCAN+rVV10."}], "rate_constants": {"about": "log₁₀ of rates in s⁻¹ over one saddle at one site, by harmonic transition-state theory. Each takes its method's energies, and r²SCAN+rVV10's quantum vibrations of the atoms that the zero-point terms cover, with those under 50 cm⁻¹ raised to that. The spread is that of the methods with dispersion. It isn't the whole error, since tunnelling, other paths, anharmonic motion and the other atoms' entropy are left out. None is given where a barrier is too low for the theory, or from a molecule that the method binds by under 3kT. They haven't been checked against measurements, and aren't rates of growth or etching.", "tables": [{"of": "From the gas over saddle 1. It's for a free site and an ideal gas at 1 Torr, and holds while adsorbed molecules mostly desorb again. None is given where they would mostly fill the site.", "rates": [{"celsius": 150, "log10_per_second": {"r²SCAN+rVV10": 4.1, "HSE06-D3(BJ)": 3.8, "rev-vdW-DF2": 1.9, "RPBE": -8.1, "ωB97M-V": 3.8}, "spread_in_decades": 2.2}, {"celsius": 250, "log10_per_second": {"r²SCAN+rVV10": 3.4, "HSE06-D3(BJ)": 3.2, "rev-vdW-DF2": 1.6, "RPBE": -6.5, "ωB97M-V": 3.1}, "spread_in_decades": 1.8}, {"celsius": 350, "log10_per_second": {"r²SCAN+rVV10": 2.9, "HSE06-D3(BJ)": 2.7, "rev-vdW-DF2": 1.4, "RPBE": -5.4, "ωB97M-V": 2.7}, "spread_in_decades": 1.5}]}, {"of": "Backwards from the path's end over saddle 1. The molecule can desorb instead, so this doesn't rank gases by how readily they react.", "rates": [{"celsius": 150, "log10_per_second": {"r²SCAN+rVV10": 8.2, "HSE06-D3(BJ)": 8.1, "rev-vdW-DF2": null, "RPBE": null, "ωB97M-V": 7.8}}, {"celsius": 250, "log10_per_second": {"r²SCAN+rVV10": 9.1, "HSE06-D3(BJ)": 9.0, "rev-vdW-DF2": null, "RPBE": null, "ωB97M-V": 8.7}}, {"celsius": 350, "log10_per_second": {"r²SCAN+rVV10": 9.6, "HSE06-D3(BJ)": 9.5, "rev-vdW-DF2": null, "RPBE": null, "ωB97M-V": 9.3}}]}]}, "notes": ["The lowest adsorbed complex that was found, at -0.62 eV in r²SCAN+rVV10, is another form of intermediate 1, so no value counts from it.", "Where two minima follow each other on the path, the saddle between them wasn't located. They can differ in conformation or in bonding.", "In the potential, 1 of the 42 paths that were found reached the product with no saddle."], "states": {"about": "All of these are r²SCAN+rVV10's, unless a key names another method. An atom's number is its place in the cell, and a bonded neighbour is any atom within about 1.3 times the sum of the covalent radii, which at a saddle can be a mere contact. Energies count from the surface before the step, with any arriving gas far away. An imaginary wavenumber is from DFT's curvature along a direction that the optimiser's model gave, so its size is a lower limit. Stiff vibrations are the harmonic ones above 1300 cm⁻¹, of the atoms around the reacting bonds alone. A slab's gap and edges are those of the whole thin slab at its k-points, surface states and underside included, so they aren't the material's own. Where a molecule has no bound empty level, its LUMO is a state of its box. The dipole is the whole cell's, and is positive where its positive end is on top.", "in_order": [{"state": "the surface before the step", "is": "a minimum", "lengths_Å": {"F58–Hf101": 1.88}, "bonded_neighbours_Å": {"F58": "Hf101 1.88", "Hf101": "F58 1.88, F29 1.88, F81 2.06, F43 2.08, F40 2.08, F64 2.14"}, "bader_charges_e": {"F58": -0.68, "Hf101": 2.89}, "gap_eV": {"r²SCAN+rVV10": 6.51, "HSE06-D3(BJ)": 8.09}, "band_edges_from_the_vacuum_eV": {"r²SCAN+rVV10": {"highest_filled": -10.42, "lowest_empty": -3.9}, "HSE06-D3(BJ)": {"highest_filled": -11.54, "lowest_empty": -3.45}}, "dipole_e_Å": 0.31}, {"state": "the arriving gas", "is": "a molecule of BBr₃", "lengths_Å": {"B106–Br109": 1.9}, "bonded_neighbours_Å": {"B106": "Br109 1.90, Br107 1.90, Br108 1.90", "Br109": "B106 1.90"}, "bader_charges_e": {"B106": 1.73, "Br109": -0.58}, "homo_lumo_gap_eV": {"r²SCAN+rVV10": 4.63, "HSE06-D3(BJ)": 5.41}}, {"state": "the path's start", "is": "a minimum", "energy_eV": -0.43, "lengths_Å": {"Br109–Hf101": 2.87, "B106–F58": 2.61, "B106–Br109": 1.98, "F58–Hf101": 1.91}, "bonded_neighbours_Å": {"F58": "Hf101 1.91", "Hf101": "F29 1.88, F58 1.91, F43 2.07, F40 2.13, F81 2.15, F64 2.15, Br109 2.87", "B106": "Br108 1.86, Br107 1.88, Br109 1.98", "Br109": "B106 1.98, Hf101 2.87"}, "bader_charges_e": {"F58": -0.71, "Hf101": 2.85, "B106": 1.74, "Br109": -0.53, "sum over the atoms from the gas": 0.14}, "gap_eV": {"r²SCAN+rVV10": 4.48, "HSE06-D3(BJ)": 5.4}, "dipole_e_Å": 0.64, "other_bonds_since_the_reactants": "F31–Hf95 parted"}, {"state": "saddle 1", "is": "a saddle", "energy_eV": -0.39, "lengths_Å": {"Br109–Hf101": 2.8, "B106–F58": 2.1, "B106–Br109": 2.02, "F58–Hf101": 1.96}, "angles_deg": {"B106–Br109–Hf101": 86, "F58–Hf101–Br109": 71, "Br109–B106–F58": 88, "Hf101–F58–B106": 111}, "imaginary_wavenumber_per_cm": 164, "bonded_neighbours_Å": {"F58": "Hf101 1.96", "Hf101": "F29 1.88, F58 1.96, F43 2.06, F81 2.12, F40 2.12, F64 2.14, Br109 2.80", "B106": "Br108 1.88, Br107 1.89, Br109 2.02", "Br109": "B106 2.02, Hf101 2.80"}, "bader_charges_e": {"F58": -0.72, "Hf101": 2.85, "B106": 1.72, "Br109": -0.51}, "gap_eV": {"r²SCAN+rVV10": 4.23, "HSE06-D3(BJ)": 5.24}, "dipole_e_Å": 0.51, "other_bonds_since_the_reactants": "F31–Hf95 parted"}, {"state": "intermediate 1", "is": "a minimum", "energy_eV": -0.71, "lengths_Å": {"Br109–Hf101": 2.64, "B106–F58": 1.46, "B106–Br109": 2.28, "F58–Hf101": 2.17}, "other_bonds_since_the_reactants": "F31–Hf95 parted"}, {"state": "intermediate 2", "is": "a minimum", "energy_eV": -0.72, "lengths_Å": {"Br109–Hf101": 2.68, "B106–F58": 1.42, "B106–Br109": 2.2, "F58–Hf101": 2.3}, "bonded_neighbours_Å": {"F58": "B106 1.42, Hf101 2.30", "Hf101": "F29 1.88, F43 2.05, F40 2.09, F81 2.10, F64 2.16, F58 2.30, Br109 2.68, Br107 3.05", "B106": "F58 1.42, Br108 1.90, Br107 2.01, Br109 2.20", "Br109": "B106 2.20, Hf101 2.68"}, "bader_charges_e": {"F58": -0.85, "Hf101": 2.81, "B106": 1.82, "Br109": -0.48}, "gap_eV": {"r²SCAN+rVV10": 4.28, "HSE06-D3(BJ)": 5.27}, "dipole_e_Å": 0.47, "other_bonds_since_the_reactants": "Hf101–Br107 formed, and F31–Hf95 parted"}, {"state": "saddle 2", "is": "a saddle", "energy_eV": -0.7, "lengths_Å": {"Br109–Hf101": 2.6, "B106–F58": 1.41, "B106–Br109": 2.48, "F58–Hf101": 2.26}, "angles_deg": {"B106–Br109–Hf101": 73, "F58–Hf101–Br109": 71, "Br109–B106–F58": 89, "Hf101–F58–B106": 110}, "imaginary_wavenumber_per_cm": 61, "bonded_neighbours_Å": {"F58": "B106 1.41, Hf101 2.26", "Hf101": "F29 1.88, F43 2.06, F81 2.09, F40 2.11, F64 2.14, F58 2.26, Br109 2.60", "B106": "F58 1.41, Br108 1.89, Br107 1.93, Br109 2.48", "Br109": "B106 2.48, Hf101 2.60"}, "bader_charges_e": {"F58": -0.86, "Hf101": 2.82, "B106": 1.88, "Br109": -0.51}, "gap_eV": {"r²SCAN+rVV10": 4.16, "HSE06-D3(BJ)": 5.17}, "dipole_e_Å": 0.43, "other_bonds_since_the_reactants": "F31–Hf95 parted"}, {"state": "the path's end", "is": "a minimum", "energy_eV": -0.77, "lengths_Å": {"Br109–Hf101": 2.52, "B106–F58": 1.36, "B106–Br109": 3.22, "F58–Hf101": 2.37}, "bonded_neighbours_Å": {"F58": "B106 1.36, Hf101 2.37", "Hf101": "F29 1.88, F81 2.08, F43 2.09, F40 2.13, F64 2.14, F58 2.37, Br109 2.52", "B106": "F58 1.36, Br108 1.87, Br107 1.89", "Br109": "Hf101 2.52"}, "bader_charges_e": {"F58": -0.86, "Hf101": 2.79, "B106": 2.01, "Br109": -0.58}, "gap_eV": {"r²SCAN+rVV10": 4.4, "HSE06-D3(BJ)": 5.41}, "dipole_e_Å": 0.6, "other_bonds_since_the_reactants": "F31–Hf95 parted"}, {"state": "the surface after the step", "is": "a minimum", "lengths_Å": {"Br109–Hf101": 2.46}, "bonded_neighbours_Å": {"Hf101": "F29 1.88, F81 2.06, F40 2.08, F43 2.08, F64 2.16, Br109 2.46", "Br109": "Hf101 2.46"}, "bader_charges_e": {"Hf101": 2.76, "Br109": -0.55}, "gap_eV": {"r²SCAN+rVV10": 4.53, "HSE06-D3(BJ)": 5.55}, "band_edges_from_the_vacuum_eV": {"r²SCAN+rVV10": {"highest_filled": -8.46, "lowest_empty": -3.93}, "HSE06-D3(BJ)": {"highest_filled": -9.02, "lowest_empty": -3.47}}, "dipole_e_Å": 0.26, "other_bonds_since_the_reactants": "F31–Hf95 parted"}, {"state": "the leaving gas", "is": "a molecule of BBr₂F", "lengths_Å": {"B106–F58": 1.31}, "stiff_vibrations_per_cm": [1314], "bonded_neighbours_Å": {"F58": "B106 1.31", "B106": "F58 1.31, Br107 1.90, Br108 1.90"}, "bader_charges_e": {"F58": -0.84, "B106": 2.03}, "homo_lumo_gap_eV": {"r²SCAN+rVV10": 5.66, "HSE06-D3(BJ)": 6.46}}]}, "structures": {"about": "Positions in Å of the reacting groups and the atoms that hold them, with the vacuum along +z. The minima and saddles are r²SCAN+rVV10's. The slab is periodic in its plane, so two bonded atoms may be printed a cell apart.", "the path's start": "F29 11.51 6.29 16.33; F40 10.30 8.66 15.69; F43 10.86 7.37 13.71; F58 8.57 7.03 16.65; F64 8.39 6.81 13.88; F81 10.47 4.93 14.13; Hf101 9.92 6.59 15.37; B106 8.16 4.88 18.06; Br107 9.28 5.33 19.50; Br108 6.30 5.03 18.08; Br109 9.05 4.08 16.48", "saddle 1": "F29 11.58 6.33 16.24; F40 10.25 8.64 15.66; F43 10.84 7.35 13.68; F58 8.61 6.99 16.73; F64 8.37 6.82 13.92; F81 10.48 4.92 14.12; Hf101 9.93 6.56 15.36; B106 8.26 5.35 18.00; Br107 9.40 5.82 19.43; Br108 6.39 5.37 18.10; Br109 9.09 4.18 16.57", "saddle 2": "F29 11.64 6.33 16.09; F40 10.21 8.59 15.66; F43 10.81 7.31 13.64; F58 8.16 7.34 16.47; F64 8.36 6.82 13.91; F81 10.46 4.91 14.13; Hf101 9.93 6.53 15.33; B106 8.08 6.71 17.73; Br107 9.58 7.19 18.85; Br108 6.34 6.39 18.41; Br109 8.83 4.60 16.68", "the path's end": "F29 11.62 6.40 16.14; F40 10.17 8.58 15.63; F43 10.82 7.28 13.64; F58 8.07 7.46 16.46; F64 8.35 6.82 13.92; F81 10.49 4.90 14.12; Hf101 9.92 6.48 15.34; B106 7.86 7.42 17.81; Br107 9.34 7.97 18.86; Br108 6.20 6.89 18.46; Br109 8.93 4.60 16.70", "the deeper bound state": "F29 11.59 6.27 16.22; F40 10.14 8.54 15.64; F43 10.86 7.29 13.61; F58 8.98 10.83 16.75; F64 8.46 6.96 13.87; F81 10.46 4.84 14.20; Hf101 9.97 6.50 15.31; B106 8.64 10.54 18.00; Br107 9.29 8.94 18.79; Br108 7.55 11.77 18.95; Br109 8.30 5.59 16.88"}, "notes_on_the_results": {"doubts": ["This path leaves the surface 0.05 eV above its lowest form, so its reaction energy, and any rise to its products, overstate what the exchange has to cost."]}, "run_times": ["search for a molecule's low forms with the learned potential OrbMol-v2, 2 runs (4 atoms): 11 to 13 s each on 8 vCPUs (AMD EPYC).", "search for the step's paths with the learned potential PET-MAD and D3(BJ) (109 atoms): 7,753 s on 16 vCPUs (AMD EPYC).", "r²SCAN+rVV10 relaxation, with the learned potential PET-MAD choosing the steps, 13 runs (105 to 109 atoms): 44 to 219 s each on 16 vCPUs (AMD EPYC, Intel Xeon).", "r²SCAN+rVV10 single point, with a search for lower electronic states, 19 runs (105 to 109 atoms): 84 to 511 s each on 16 vCPUs (AMD EPYC, AMD EPYC 9755, Intel Xeon).", "r²SCAN+rVV10 relaxation of a molecule in the DFT code, with the learned potential PET-MAD choosing the steps, 3 runs (4 atoms): 14 to 41 s each on 8 vCPUs (AMD EPYC).", "r²SCAN+rVV10 single point of a molecule in the DFT code, with a search for lower electronic states, 5 runs (4 atoms): 17 to 60 s each on 8 vCPUs (AMD EPYC).", "r²SCAN+rVV10 search for saddles and their ends in the DFT code, with the learned potential PET-MAD choosing the steps, 2 runs (109 atoms): 476 to 969 s each on 16 vCPUs (AMD EPYC).", "rev-vdW-DF2 single point of a molecule in the DFT code, with a search for lower electronic states, 4 runs (4 atoms): 21 to 47 s each on 8 vCPUs (AMD EPYC, Intel Xeon).", "RPBE single point of a molecule in the DFT code, with a search for lower electronic states, 4 runs (4 atoms): 10 to 20 s each on 8 vCPUs (AMD EPYC).", "HSE06-D3(BJ) single point of a molecule in the DFT code, with a search for lower electronic states, 3 runs (4 atoms): 32 to 46 s each on 8 vCPUs (AMD EPYC, Intel Xeon).", "ωB97M-V single point of a molecule in the DFT code, with a search for lower electronic states, 3 runs (4 atoms): 78 to 163 s each on 8 vCPUs (AMD EPYC, Intel Xeon).", "rev-vdW-DF2 single point, with a search for lower electronic states, 5 runs (105 to 109 atoms): 50 to 88 s each on 16 vCPUs (AMD EPYC, Intel Xeon).", "RPBE single point, with a search for lower electronic states, 5 runs (105 to 109 atoms): 32 to 134 s each on 16 vCPUs (AMD EPYC, Intel Xeon).", "HSE06-D3(BJ) single point, with a search for lower electronic states, 2 runs (105 atoms): 20 to 21 s each on one H200.", "ωB97M-V single point, with a search for lower electronic states, 2 runs (105 atoms): 39 to 47 s each on one H200.", "rev-vdW-DF2 single points on 6 structures in the DFT code, with a search for lower electronic states (109 atoms): 830 s on 16 vCPUs (Intel Xeon).", "RPBE single points on 6 structures in the DFT code, with a search for lower electronic states (109 atoms): 787 s on 16 vCPUs (Intel Xeon).", "HSE06-D3(BJ) single points on 6 structures in the DFT code, with a search for lower electronic states (109 atoms): 108 s on one H100.", "ωB97M-V single points on 6 structures in the DFT code, with a search for lower electronic states (109 atoms): 278 s on one H100.", "r²SCAN+rVV10 force constants by finite differences in the DFT code, 8 runs (105 to 109 atoms): 438 to 2,135 s each on 16 vCPUs (AMD EPYC, Intel Xeon).", "r²SCAN+rVV10 force constants by finite differences in the DFT code, 2 runs (4 atoms): 119 to 142 s each on 8 vCPUs (AMD EPYC, Intel Xeon).", "HSE06-D3(BJ) single point, with a search for lower electronic states, 2 runs (109 atoms): 20 to 21 s each on one H100.", "ωB97M-V single point, with a search for lower electronic states, 2 runs (109 atoms): 49 to 50 s each on one H100.", "search for bound states with the learned potential PET-MAD and D3(BJ) (109 atoms): 326 s on 16 vCPUs (Intel Xeon).", "search for low forms with the learned potential PET-MAD and D3(BJ) (105 atoms): 1,839 s on 16 vCPUs (AMD EPYC).", "HSE06-D3(BJ) single point, with a search for lower electronic states (105 atoms): 928 s on 16 vCPUs (Intel Xeon).", "ωB97M-V single point, with a search for lower electronic states (105 atoms): 2,321 s on 16 vCPUs (AMD EPYC).", "r²SCAN+rVV10 relaxation of a molecule in the DFT code, with the learned potential OrbMol-v2 choosing the steps, 2 runs (4 atoms): 14 to 15 s each on 16 vCPUs (AMD EPYC).", "HSE06-D3(BJ) single point of a molecule in the DFT code, with a search for lower electronic states (4 atoms): 11 s on one H200.", "ωB97M-V single point of a molecule in the DFT code, with a search for lower electronic states (4 atoms): 12 s on one H200."]}